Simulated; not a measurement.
{"formula": "Pd(AsF6)2", "space_group": "P-1", "property": "altermagnetism and spin splitting", "method": {"name": "r²SCAN+rVV10", "program": "dft", "known_error": "Its classing of a given order agreed with a second analysis for all 137 antiferromagnets in our tests, so it is as sure as the calculated order and structure."}, "notes": ["These values belong to the calculated collinear order, which may well not be the real one, and another order would have others.", "The remaining notes are on the crystal's structure and ground state.", "Without a U, the gap in r²SCAN+rVV10 of a compound with moments on an open d shell can be several times too narrow.", "r²SCAN+rVV10 can choose the wrong magnetic order, or give one to a crystal that really has none."], "structure": {"cell": {"a": 4.863, "b": 5.332, "c": 8.385, "alpha": 105.23, "beta": 90.36, "gamma": 117.65}, "sites": [["Pd", "1a", 0, 0, 0], ["As", "2i", 0.2461, 0.487, 0.7352], ["F", "2i", -0.0205, 0.2812, 0.8583], ["F", "2i", 0.0201, 0.732, 0.4386], ["F", "2i", 0.0624, 0.716, 0.7803], ["F", "2i", 0.4203, 0.2711, 0.721], ["F", "2i", 0.4872, 0.2767, 0.357], ["F", "2i", 0.5082, 0.2775, 0.0643]], "relaxed_in": "r²SCAN+rVV10", "starting_structure": "a calculated one from the Materials Cloud three-dimensional crystals database, as copied in the data set Massive Atomic Diversity"}, "values": {"is_altermagnet": false, "largest_spin_moment_within_a_sphere_μB": 1.47}, "ground_state": {"method": "r²SCAN+rVV10", "program": "dft", "energy_above_hull_meV_per_atom": 0, "magnetic_order": "antiferromagnetic"}, "notes_on_the_results": {"notes": ["In the calculated order, spins are parallel out to 4.86 Å, and opposed in all of the Pd–Pd pairs at 5.29 Å and in all at 5.33 Å. The real crystal's pattern can be another.", "It isn't an altermagnet, since a translation takes one spin's atoms to the other's, which makes the two spins' bands the same at every k-point. None of the orders that were searched is one."]}}